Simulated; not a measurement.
{"material": "amorphous Ga₀.₈Mg₀.₂O₁.₀₂N₀.₂₅ on 4H-SiC", "family": "amorphous insulators on GaN and silicon carbide", "design": {"channel": "4H-SiC", "host": "Ga", "guest": "Mg", "share": 0.2, "nitrogen": 0.2}, "what": "band alignment of amorphous Ga₀.₈Mg₀.₂O₁.₀₂N₀.₂₅ on 4H-SiC(0001)", "method": "The line-up is the mean of 10 stacks in r²SCAN, and the insulator's edges are the median of 6 vibrating cells in dielectric-dependent PBE0. All were quenched with the learned potential PET-MAD. The channel's edges are HSE06's, with spin–orbit coupling. The code is our DFT code, but for the channel's lattice and spin–orbit shift and the permittivity, which are VASP's. The interfaces are abrupt, with no interlayer. A stack has a gap if r²SCAN gives it over 0.3 eV at its one k-point. The others are averaged in, and the barriers are unsound if they are the majority. The optical permittivity is from r²SCAN in VASP.", "check_against_measurements": {"summary": "Barriers for holes were compared with 18 photoemission values from three groups, mostly of simple oxides on GaN. A change of insulator within one group's values was 0.63 eV off, against 1.03 eV for predicting no change, but among the metal oxides alone it was hardly better than predicting no change. Barriers for electrons failed the same check (1.6 eV off, no better than no change), and oxynitrides, the interface's own dipole and the other properties are unchecked.", "properties": {"barrier for holes": {"bar": "missed, with an error in a change of 0.63 eV, where 0.5 was allowed and predicting no change gives 1.03", "least_change_taken_as_resolved": "0.65 eV"}}, "failed": {"barrier for electrons": "an error in a change of 1.63 eV, against a bar of 0.50 and 1.60 for predicting no change"}}, "known_limit": "Against 12 measured cases on GaN and SiC, ten of this method's conduction edges were within about 0.8 eV, as often high as low. MgO's was about 3 eV too low, and that of an oxide of Al and Ti 1.5 eV too high. So a change in the barrier for electrons between insulators was no better than predicting none.", "caveats": ["By our own rule, a cell is partly crystallised if its cations' strongest Bragg peak is over half a perfect crystal's. Glassy ones have 0.15 to 0.4 of it, and some lie between.", "The hybrid's gaps of these glasses can miss those of real films by about 2 eV either way. Silica's is 9.9 eV against a measured 8.9 (Afanas'ev and Stesmans, 2000), and MgO's barriers on GaN are 2.3 eV for holes and 0.1 for electrons, against a measured 1.2 and 2.8 (Supardan and colleagues, 2019)."], "percent_of_stacks_with_a_gap": 100.0, "channel_gap_ev": 3.137, "values": {"electron_barrier_ev": -1.066, "hole_barrier_ev": 1.911, "insulator_gap_ev": 3.982, "density_g_cm3": 4.755, "optical_permittivity": 3.741}, "standard_errors_of_sampling": {"electron_barrier_ev": 0.097, "hole_barrier_ev": 0.096, "insulator_gap_ev": 0.045, "density_g_cm3": 0.045, "optical_permittivity": 0.023}, "partly_crystallised_but_counted_with_the_rest": {"stacks": "0 of 10", "cells_of_the_glass": "0 of 6"}, "definitions": "The barrier for holes is the channel's valence edge less the insulator's, and that for electrons is the insulator's conduction edge less the channel's. By our own rule, the glass's valence edge passes over one filled level for every 20 anions, which in oxides usually puts it 0.2 to 0.7 eV under the highest, and with nitrogen can put it further. Its conduction edge passes over up to as many empty levels that are spread over fewer than ten atoms.", "run_times": ["r²SCAN and HSE06 on the channel's crystal in our DFT code (8 atoms): 8 s on 16 vCPUs (Intel Xeon).", "melt, quench and vibrations of the glass with PET-MAD, 6 runs (125 atoms): 1,481 to 2,695 s each on 4 vCPUs (AMD EPYC, Intel Xeon).", "r²SCAN relaxation of the glass in our DFT code, 6 runs (125 atoms): 164 to 1,038 s each on 16 vCPUs (AMD EPYC, Intel Xeon).", "levels of the glass in our DFT code, once with HSE06 and twice with dielectric-dependent PBE0, 6 runs (125 atoms): 477 to 850 s each on 16 vCPUs (AMD EPYC, Intel Xeon).", "melt and quench of the insulator on the channel with PET-MAD, 10 runs (304 atoms): 759 to 2,053 s each on 16 vCPUs (AMD EPYC, Intel Xeon).", "r²SCAN relaxation of the stack in our DFT code, 10 runs (400 atoms): 301 to 910 s each on 16 vCPUs (AMD EPYC, Intel Xeon)."]}